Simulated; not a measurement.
{"formula": "Si7C", "space_group": "P-43m", "property": "barrier to an atom's migration", "of": {"atom": "Si", "mechanism": "vacancy", "path": "the easiest"}, "method": {"name": "r²SCAN in a supercell, on paths from nudged elastic bands in the learned potential PET-MAD", "program": "The DFT code, with UPET 0.3.1 and ASE 3.30 for the paths", "known_error": "For vacancies in eight pure metals in our tests, plain r²SCAN missed measured barriers by 0.12 eV on average."}, "notes": ["The barrier is the least energy, above the lowest form of one isolated vacancy, at which the hops that were found join into an endless path. The energy to make the vacancy, its binding to other defects, and zero-point motion are left out.", "The supercell has 64 atoms and repeats every 10.3 Å, with the crystal's lattice held. The vacancy is neutral, since the crystal is a metal.", "The potential's own values and the size corrections come from structures that the learned potential PET-MAD relaxed and DFT didn't. The potential was trained on r²SCAN.", "Each energy has its own size correction, for the strain between the defect and its periodic copies, which the potential finds in a cell of 256 atoms.", "An element's sites are numbered in the order in which the structure lists them.", "Fixed settings of the search for hops, unless a run says otherwise: BFGS relaxes the defect's forms to 0.015 eV/Å or for 150 steps, whichever comes first. A band starts with 5 to 9 images between its ends, and has springs of 1 eV/Å² and the improved tangent. FIRE moves it to 0.3 eV/Å or for 25 steps, and then, with its top image climbing and looser limits for the others, to 0.04 eV/Å or for 80 steps. A band that passes a resting place is split there. A top image that hasn't settled is then moved on its own, by BFGS. A hop is given up if its ends relax to other places, if over 0.12 eV/Å is left on its top image, or if an atom jumps over 2.2 Å between images. In a larger cell BFGS relaxes each form and saddle to 0.01 eV/Å or for 110 steps, with a saddle kept from moving along its band. Any band still running 120 minutes into the search is stopped, and so is any relaxation at 180 minutes.", "Fixed settings of DFT's correction of a hop: it takes up to 10 quasi-Newton steps, which start from the potential's force constants and move no atom over 0.2 Å. They end once the next is predicted to change the energy by under 0.02 eV, or 0.06 after the last that is allowed, and that change is added. A saddle whose first forces reach 0.15 eV/Å (rms) is also tested by a step off it, if any step is left."], "caution": "Some of these results are doubtful; see the notes after them.", "values": {"barrier_eV": 0.73, "path_crosses_the_crystal": "in all three directions", "hops_calculated_in_DFT": [{"between": "Si2 and Si1", "length_Å": 2.32, "saddle_above_the_lowest_form_eV": 0.73}], "neighbours_of_the_moving_atom": {"at_the_limiting_saddle": "1 C at 2.78 Å and 4 Si at 2.55 to 2.65 Å", "nearest_other_atom_there": "Si at 3.08 Å", "nearest_C_there_had_they_not_moved": "2.62 Å", "nearest_C_when_it_is_on_its_lattice_site": "4 at 3.66 Å"}, "size_correction_in_the_barrier_eV": -0.01, "by_the_learned_potential_alone": {"barrier_eV": 0.79, "energies_along_the_limiting_hop_without_size_correction_eV": [0.0, 0.01, 0.11, 0.51, 0.8, 0.44, 0.32], "limiting_hop_bows_by_Å": 0.2}}, "structure": {"cell": {"a": 5.172}, "sites": [["Si", "3c", 0, 0.5, 0.5], ["Si", "4e", 0.2249, 0.2249, 0.2249], ["C", "1a", 0, 0, 0]], "relaxed_in": "r²SCAN", "starting_structure": "an ordered model of a disordered alloy, made by putting other elements into a structure from the Materials Project or the Crystallography Open Database and relaxing it with the learned potential PET-OMat"}, "ground_state": {"method": "r²SCAN", "program": "dft", "energy_above_hull_meV_per_atom": 261, "magnetic_order": "none"}, "notes_on_the_results": {"notes": ["As the potential relaxes it, without DFT, the vacancy is lowest at Si2. It is 0.23 eV higher at Si1.", "On the potential's vacancy and saddle, r²SCAN found forces of 0.10 eV/Å (rms). Relaxing them in r²SCAN moved atoms by up to 0.10 Å. That took 1 step for the vacancy and 1 step for the saddle.", "In the supercell the potential has 0.80 eV for the saddle that limits its own easiest path, and on the same structures, with no atom moved, a second potential, PET-OMat, has 0.50 eV.", "The search follows a limited number of forms and hops, and can miss a lower path. Of 2 candidate hops, 1 was followed to a saddle."]}, "run_times": {"this_property": ["The learned potential PET-MAD, relaxations and nudged elastic bands for a vacancy's hops (63 atoms, at least 1 path, minima and saddles relaxed again with 255 atoms): 2.4 min on 16 vCPUs (AMD EPYC).", "The learned potential PET-MAD, finite-difference Hessian to precondition DFT's steps, 2 runs (63 atoms): 36 to 39 s each on 4 vCPUs (Intel Xeon).", "r²SCAN single point, 4 runs (63 atoms, 54 k-points): 23 to 47 s each on 16 vCPUs (AMD EPYC), summing to 2.4 min.", "Together these used 81 vCPU-minutes."]}}